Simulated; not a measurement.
{"formula": "TiV2P", "space_group": "Cmcm", "property": "Bader charges", "method": {"name": "r²SCAN, with Bader's analysis of the density", "program": "our DFT code", "known_error": "In our tests on over 100 crystals, our DFT code's and VASP's mean charges of an element differed by 0.01 e in the median, and by about 0.3 e at most, in perchlorates, where our DFT code's match a calculation with all the electrons."}, "notes": ["A Bader charge is not an oxidation state: in a salt it's usually smaller, and in an alloy it also counts how the atoms share the space.", "Our own script averages the atoms' charges, and gives any maximum of the density on a bond between two like atoms of a non-metal or metalloid to those atoms.", "Electrons between the atoms, as in an electride, count as an atom's unless the density has a maximum there."], "values": {"mean_charges_e": {"Ti": 1.16, "V": 0.4, "P": -1.96}, "mean_basin_volumes_Å3": {"Ti": 11.1, "V": 12.9, "P": 17.9}}, "structure": {"cell": {"a": 3.265, "b": 9.085, "c": 7.386}, "sites": [["Ti", "4c", 0, 0.0418, 0.25], ["V", "8f", 0, 0.3516, 0.0517], ["P", "4c", 0, 0.7547, 0.25]], "relaxed_in": "r²SCAN", "starting_structure": "a calculated one from the Alexandria database"}, "ground_state": {"method": "r²SCAN", "program": "our DFT code", "energy_above_hull_meV_per_atom": 50, "magnetic_order": "none"}, "run_times": {"this_property": ["Our DFT code, r²SCAN single point with Bader charges (8 atoms, 800 k-points): 32 s on 4 vCPUs (AMD EPYC)."]}}